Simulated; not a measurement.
{"formula": "La2YAlO", "space_group": "P4/mmm", "property": "plasma frequency and Fermi velocity", "method": {"name": "r²SCAN", "program": "The DFT code and BoltzTraP2 26.3.1", "known_error": "In our tests on 28 metals, its plasma frequencies missed the measured ones by 13% in the median and were mostly too high, most of all in the magnets Fe and FeSn, at 1.7 and 2.6 times the measured."}, "notes": ["BoltzTraP2 interpolated the bands from 165 irreducible k-points. The sums over the Fermi surface are at 300 K, without spin–orbit coupling. The plasma frequency is Drude's, unscreened. All electrons are taken to have one mean free path λ, which isn't calculated. Correlations that make electrons heavier are left out."], "values": {"plasma_frequency_eV": 3.74, "rms_fermi_velocity_1e5_m_per_s": 4.33, "resistivity_times_mean_free_path_1e-16_ohm_m2": 16.1, "lowest_plasma_frequency_eV": 3.68, "highest_plasma_frequency_eV": 3.84, "resistivity_times_mean_free_path_along_best_axis_1e-16_ohm_m2": 15.4, "resistivity_times_mean_free_path_along_worst_axis_1e-16_ohm_m2": 16.4}, "structure": {"cell": {"a": 5.06, "c": 4.717}, "sites": [["La", "2e", 0, 0.5, 0.5], ["Y", "1a", 0, 0, 0], ["Al", "1c", 0.5, 0.5, 0], ["O", "1b", 0, 0, 0.5]], "relaxed_in": "r²SCAN", "starting_structure": "a calculated one from the Alexandria database"}, "ground_state": {"method": "r²SCAN", "program": "dft", "energy_above_hull_meV_per_atom": 51, "magnetic_order": "none"}, "notes_on_the_results": {"notes": ["The plasma frequency is 3.68 eV in the ab plane and 3.84 along c, with a root mean square of 3.74. On their own k-mesh, these sums have 0.69 states per eV and atom at the Fermi level.", "The resistivity times λ is 16.4 × 10⁻¹⁶ Ω m² in the ab plane and 15.4 along c, with a harmonic mean of 16.1."]}, "run_times": {"this_property": ["r²SCAN single point with band energies, 3 runs (5 atoms, 360 k-points): from 10 s (bands at 70 k-points) to 15 s (bands at 320 k-points) on 4 vCPUs (AMD EPYC), summing to 36 s.", "BoltzTraP2, band interpolation and Boltzmann transport, 2 runs (5 atoms, 6 bands): 4 s (70 irreducible k-points) and 4 s (165 irreducible k-points) on 4 vCPUs (Intel Xeon).", "Together these used 2.9 vCPU-minutes."]}}